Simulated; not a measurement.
{"property": "core-level binding energies and their shifts (XPS)", "surface": "bare GaAs(110)", "species": "Sn(NMe2)4 (tetrakis(dimethylamido)tin), adsorbed whole. Its Sn is bonded to 1 As of the surface; 2 of its N are each bonded to 1 Ga of the surface.", "structure_from": "r²SCAN+rVV10 in our DFT code relaxed it, after a search with a learned potential. It's the lowest structure found in which the adsorbate stays whole, and its reactions, which may lead lower, weren't searched for. In that functional it lies at -2.28 eV from the clean slab and the free adsorbate.", "series": ["Core levels after adsorption of the compounds M(NMe2)4 on bare GaAs(110), changing the central atom M", "Core levels after adsorption of Sn(NMe2)4 on the bare (110) faces of zinc-blende semiconductors, changing the compound"], "slab": "The slab was cut from the bulk crystal, with 5 atomic layers and a bare, relaxed back. The lowest 2 are held. Here its cell has 30 Ga, 30 As, Sn, 8 C, 4 N and 24 H in all, on 1.35 nm², which makes 0.74 of the added species per nm².", "definition": "A binding energy is the energy that takes one electron out of that atom's core shell, with the other electrons relaxed and the nuclei held, as in the main line of an X-ray photoelectron spectrum (XPS). It counts from the clean face's vacuum level, with the substrate's own lines held where they are on the clean face, as spectra are aligned in practice. A measured spectrum counts from the sample's Fermi level, and so lies several eV lower, so it's the distances between the lines here, the substrate's included, that compare with one. A shift is this line less the other, so that a positive one is a higher binding energy. Its initial-state part is the change in the depth of the shell's Kohn–Sham level without a hole, and its final-state part is the rest, which is negative where the hole is better screened. Satellites, multiplets and vibrations are left out.", "method": "Plane-wave PAW DFT in VASP 6.6.1, in r²SCAN, HSE06 and PBEsol, all on that one structure, with a cutoff of 450 eV, real-space projectors, Gaussian smearing of 0.05 eV, a shifted 2×2 mesh, and the Coulomb kernel cut off across the vacuum. The PAW files are Ga_d, As_GW, Sn_d, C, N_GW and H. Each energy is the difference of two self-consistent total energies, with and without the hole (ΔSCF). The hole is spherical and has no spin, and the rest of the core is frozen. The runs have no spin. The electron leaves the slab. Our own classical correction turns the thin slab, with a hole in every cell, into a thick solid with one hole. It treats the hole as a charge in a layered dielectric (after Komsa and Pasquarello, Phys. Rev. Lett. 110, 095505, 2013), whose permittivity is the slab's own answer to a field in r²SCAN. With a hole the bands' fillings are held, with few or no empty bands, so VASP's warnings of too few bands and of their order are expected. The energy is minimised until a step gains under 3 meV, or for at most 16 steps (twice, if those still gain over 30), in PBEsol from the ground state's orbitals, and then in each other functional from the last one's. That aims at the state which grows out of the ground state, though where the hole pulls an empty level down, electrons can drift into it. HSE06 took one point of that mesh, plus r²SCAN's change from there to the whole mesh. Charges are Bader's, from critic2, and count the hole's own. They're only a rough guide to a shift, since a hole makes its atom's basin swell, and the border between two atoms of one element moves easily. So a species' gain of Bader electrons overstates what the hole draws from the slab, most of all where its atom is bonded to the surface. A bond here is a distance within about 0.4 Å of the sum of two covalent radii.", "scale": "The calculation gives only differences, so each functional is made to match one measured line of each element, which no shift depends on: Sn 3d5/2 at 484.9 eV from the Fermi level in white tin (as given by the X-Ray Data Booklet), with HSE06 made to match r²SCAN on SnMe4 gas instead; N 1s at 405.52 eV in NH3 gas (as given by Jana and Herbert, 2023); C 1s at 290.84 eV in CH4 gas (as given by Wang and Chong, 2025); Ga 2p3/2 at 1116.4 eV from the Fermi level in gallium (as given by the X-Ray Data Booklet), with HSE06 made to match r²SCAN on GaMe3 gas instead; As 3d5/2 at 41.7 eV from the Fermi level in arsenic (as given by the X-Ray Data Booklet), with HSE06 made to match r²SCAN on AsH3 gas instead. ", "known_errors": "Our lab check was on bare and ended faces of Si, Ge, diamond and SiC, small organic molecules on Si and Ge, and bare III–V faces. r²SCAN missed 31 measured shifts between two lines of one element in one sample by 0.12 eV on average, or 25% of their mean size (HSE06 by 0.12 eV and PBEsol by 0.14 eV), and by 0.6 at most, and had the right sign in 24 of the 25 of 0.2 eV or more. It missed 6 distances between lines of unlike elements by 0.17 eV on average, or 0.06% (HSE06 by 0.16 eV and PBEsol by 0.24 eV), and by 0.3 at most. In a change of those from one species or surface to another it missed by 0.23 eV, or 25% of the changes' mean size. That met our own marks. It had no case like this one, with such a species on this sort of substrate, so these values' errors may be larger. The scale of Sn, Ga and As is set in a metallic crystal, and carries over to other materials less well. On such scales r²SCAN's binding energies of gases were off from measurements by -0.1 to +0.1 eV for Sn, -1.2 to -0.3 eV for Ti, -1.1 to -0.3 eV for Cr, +0.3 to +0.4 eV for Fe and +0.2 to +0.9 eV for Co (at most 0.3%), and no other element was tested. A distance between such a line and another element's has that error too, and shifts between like compounds should be surer. On the molecules by which we chose the PAW files, r²SCAN's shifts differed on average from those of all-electron PySCF, whose whole core relaxes, by 0.03 eV for Sn (1%; 5 molecules; 0.17 eV in the final-state part alone), 0.04 eV for N (1%; 8 molecules; 0.02 eV in the final-state part alone), 0.05 eV for C (1%; 10 molecules; 0.03 eV in the final-state part alone), 0.04 eV for Ga (2%; 4 molecules; 0.29 eV in the final-state part alone) and 0.07 eV for As (3%; 3 molecules; 0.03 eV in the final-state part alone). In tests on a few insulators and semiconductors, a line moved by 0.03 eV on average and 0.16 at most with the holes twice as far apart, at the same coverage (21 holes, in PBEsol); by 0.03 eV on average and 0.10 at most with a thicker slab (9 holes, in PBEsol); by 0.01 eV on average and 0.08 at most with a finer k-mesh (15 holes, in PBEsol); by 0.03 eV on average and 0.13 at most with a cutoff of 600 eV and exact projectors (9 holes, in r²SCAN). Between our thin slabs of one compound, the distance of the substrate's own lines from each other varies by up to about 0.4 eV (0.7 in SrTiO₃). No shift of a surface species from a free molecule was checked against measurements, and such a one also has the error of the face's vacuum level. The lines are for this coverage, and include the field of the species in the other cells. In three PBEsol tests outside metals, a quarter of the coverage moved a line by 0.14 to 0.37 eV, or 14 to 27% of the species' change to the vacuum level. A line also depends on its structure: bonds 0.02 Å shorter moved one molecule's Hf 4f by 0.22 eV.", "doubts_on_the_structure": ["It counts as whole, but has 1 Sn–N bond stretched by over 18%, and so has gone part of the way to a reaction."], "substrate": {"about": "Its own lines are of a hole on one atom near the clean slab's middle, which is only 4 Å under its outermost atoms, moved by their initial-state shifts to the mean of that element's atoms there.", "binding_energy_eV": {"Ga 2p3/2": {"r²SCAN": 1121.82, "HSE06": 1121.84, "PBEsol": 1121.66}, "As 3d5/2": {"r²SCAN": 45.7, "HSE06": 45.74, "PBEsol": 45.76}}, "electronic_permittivity_in_the_slab's_middle_in_r²SCAN": 12.9, "change_of_the_vacuum_level_from_the_clean_face's_in_r²SCAN_eV": -0.98}, "lines": [{"line": "Sn 3d5/2", "atom": "Sn1", "which_is": "Sn in Sn(NMe2)4, bonded to 3 N, and to As of the surface", "atoms_like_it_with_itself": 1, "bond_lengths_ang": {"N": [2.05, 2.07, 2.19], "surface As": [2.65]}, "height_over_the_clean_face's_outermost_heavy_atom_ang": 2.2, "binding_energy_eV": {"r²SCAN": 491.03, "HSE06": 491.13, "PBEsol": 490.77}, "shifts": [{"from": "free Sn(NMe2)4's Sn bonded to 4 N", "eV": {"r²SCAN": -0.45, "HSE06": -0.45, "PBEsol": -0.55}, "initial-state_part_in_r²SCAN_eV": 1.41, "final-state_part_in_r²SCAN_eV": -1.86}], "in_r²SCAN": {"bader_charge_without_and_with_the_hole_e": [1.79, 1.86], "species'_gain_of_bader_electrons_with_the_hole": 0.49, "correction_for_the_hole's_images_already_included_eV": 2.58}}, {"line": "N 1s", "atom": "N2", "which_is": "N in Sn(NMe2)4, bonded to 2 C and Sn, and to Ga of the surface", "atoms_like_it_with_itself": 1, "bond_lengths_ang": {"C": [1.47, 1.47], "Sn": [2.19], "surface Ga": [2.07]}, "height_over_the_clean_face's_outermost_heavy_atom_ang": 1.6, "binding_energy_eV": {"r²SCAN": 403.73, "HSE06": 403.78, "PBEsol": 403.83}, "shifts": [{"from": "free Sn(NMe2)4's N bonded to 2 C and Sn", "eV": {"r²SCAN": 0.35, "HSE06": 0.34, "PBEsol": 0.28}, "initial-state_part_in_r²SCAN_eV": 2.2, "final-state_part_in_r²SCAN_eV": -1.85}], "in_r²SCAN": {"bader_charge_without_and_with_the_hole_e": [-1.26, -1.21], "species'_gain_of_bader_electrons_with_the_hole": 0.33, "correction_for_the_hole's_images_already_included_eV": 2.54}}, {"line": "C 1s", "atom": "C3", "which_is": "C in Sn(NMe2)4, bonded to 3 H and N", "atoms_like_it_with_itself": 6, "bond_lengths_ang": {"H": [1.09, 1.1, 1.1], "N": [1.45]}, "height_over_the_clean_face's_outermost_heavy_atom_ang": 5.0, "binding_energy_eV": {"r²SCAN": 290.83, "HSE06": 290.81, "PBEsol": 290.76}, "shifts": [{"from": "free Sn(NMe2)4's C bonded to 3 H and N", "eV": {"r²SCAN": -0.14, "HSE06": -0.17, "PBEsol": -0.19}, "initial-state_part_in_r²SCAN_eV": 1.02, "final-state_part_in_r²SCAN_eV": -1.16}], "in_r²SCAN": {"bader_charge_without_and_with_the_hole_e": [0.38, -0.76], "species'_gain_of_bader_electrons_with_the_hole": 0.29, "range_of_the_like_atoms'_initial-state_shifts_from_this_one_eV": [-0.26, 0.23], "correction_for_the_hole's_images_already_included_eV": 3.08}}, {"line": "N 1s", "atom": "N4", "which_is": "N in Sn(NMe2)4, bonded to 2 C, and to Ga of the surface", "atoms_like_it_with_itself": 1, "bond_lengths_ang": {"C": [1.47, 1.47], "surface Ga": [2.02]}, "height_over_the_clean_face's_outermost_heavy_atom_ang": 1.7, "binding_energy_eV": {"r²SCAN": 403.04, "HSE06": 403.05, "PBEsol": 403.16}, "shifts": [{"from": "free Sn(NMe2)4's N bonded to 2 C and Sn", "eV": {"r²SCAN": -0.34, "HSE06": -0.39, "PBEsol": -0.39}, "initial-state_part_in_r²SCAN_eV": 1.68, "final-state_part_in_r²SCAN_eV": -2.02}], "in_r²SCAN": {"bader_charge_without_and_with_the_hole_e": [-1.22, -1.19], "species'_gain_of_bader_electrons_with_the_hole": 0.38, "correction_for_the_hole's_images_already_included_eV": 2.56}}, {"line": "N 1s", "atom": "N5", "which_is": "N in Sn(NMe2)4, bonded to 2 C and Sn", "atoms_like_it_with_itself": 2, "bond_lengths_ang": {"C": [1.43, 1.45], "Sn": [2.07]}, "height_over_the_clean_face's_outermost_heavy_atom_ang": 2.4, "binding_energy_eV": {"r²SCAN": 402.54, "HSE06": 402.49, "PBEsol": 402.66}, "shifts": [{"from": "free Sn(NMe2)4's N bonded to 2 C and Sn", "eV": {"r²SCAN": -0.84, "HSE06": -0.95, "PBEsol": -0.89}, "initial-state_part_in_r²SCAN_eV": 0.83, "final-state_part_in_r²SCAN_eV": -1.67}], "in_r²SCAN": {"bader_charge_without_and_with_the_hole_e": [-1.29, -1.21], "species'_gain_of_bader_electrons_with_the_hole": 0.33, "range_of_the_like_atoms'_initial-state_shifts_from_this_one_eV": [0.0, 0.23], "correction_for_the_hole's_images_already_included_eV": 2.64}}, {"line": "C 1s", "atom": "C6", "which_is": "C in Sn(NMe2)4, bonded to 3 H and N", "atoms_like_it_with_itself": 2, "bond_lengths_ang": {"H": [1.09, 1.09, 1.1], "N": [1.47]}, "height_over_the_clean_face's_outermost_heavy_atom_ang": 2.0, "binding_energy_eV": {"r²SCAN": 290.1, "HSE06": 290.08, "PBEsol": 290.03}, "shifts": [{"from": "free Sn(NMe2)4's C bonded to 3 H and N", "eV": {"r²SCAN": -0.87, "HSE06": -0.9, "PBEsol": -0.92}, "initial-state_part_in_r²SCAN_eV": 0.88, "final-state_part_in_r²SCAN_eV": -1.75}], "in_r²SCAN": {"bader_charge_without_and_with_the_hole_e": [0.3, -0.8], "species'_gain_of_bader_electrons_with_the_hole": 0.23, "range_of_the_like_atoms'_initial-state_shifts_from_this_one_eV": [0.0, 0.24], "correction_for_the_hole's_images_already_included_eV": 2.58}}, {"line": "Ga 2p3/2", "atom": "Ga7", "which_is": "surface Ga bonded to 3 As, and to N of the species", "atoms_like_it_with_itself": 2, "bond_lengths_ang": {"As": [2.43, 2.43, 2.48], "species N": [2.02]}, "height_over_the_clean_face's_outermost_heavy_atom_ang": -0.2, "binding_energy_eV": {"r²SCAN": 1121.75, "HSE06": 1121.78, "PBEsol": 1121.58}, "shifts": [{"from": "the substrate's own line", "eV": {"r²SCAN": -0.07, "HSE06": -0.06, "PBEsol": -0.08}, "initial-state_part_in_r²SCAN_eV": -0.32, "final-state_part_in_r²SCAN_eV": 0.25}], "in_r²SCAN": {"bader_charge_without_and_with_the_hole_e": [0.91, 0.9], "range_of_the_like_atoms'_initial-state_shifts_from_this_one_eV": [0.0, 0.14], "correction_for_the_hole's_images_already_included_eV": 2.37}}, {"line": "As 3d5/2", "atom": "As8", "which_is": "surface As bonded to 3 Ga, and to Sn of the species", "atoms_like_it_with_itself": 1, "bond_lengths_ang": {"Ga": [2.43, 2.43, 2.47], "species Sn": [2.65]}, "height_over_the_clean_face's_outermost_heavy_atom_ang": -0.4, "binding_energy_eV": {"r²SCAN": 45.63, "HSE06": 45.71, "PBEsol": 45.7}, "shifts": [{"from": "the substrate's own line", "eV": {"r²SCAN": -0.07, "HSE06": -0.03, "PBEsol": -0.06}, "initial-state_part_in_r²SCAN_eV": -0.14, "final-state_part_in_r²SCAN_eV": 0.07}], "in_r²SCAN": {"bader_charge_without_and_with_the_hole_e": [-0.77, -0.81], "correction_for_the_hole's_images_already_included_eV": 2.39}}], "agreement_of_the_functionals": {"shifts_whose_sign_they_agree_on": 6, "shifts_whose_sign_they_disagree_on": 0, "other_shifts_within_0.1_eV_of_zero_in_one_or_more": 2, "their_mean_span": "0.06 eV, or 16% of the shifts' mean size"}, "clean_face's_top_atoms'_binding_energies_in_r²SCAN_eV": ["As bonded to 3 Ga, 0.0 Å deep: 45.49", "Ga bonded to 3 As, 0.7 Å deep: 1122.11"], "structure": {"about": "In Å, with z along the outward normal. The atoms with lines are numbered, and the rest of the species and the slab's nearest atoms follow.", "cell_ang": [[11.98, 0.0, 0.0], [0.0, 11.295, 0.0], [0.0, 0.0, 25.0]], "atoms": ["Sn1 0.00 0.00 0.00", "N2 1.53 -1.46 -0.58", "C3 -0.66 0.74 2.84", "N4 -2.10 -1.36 -0.46", "N5 1.12 1.72 0.26", "C6 -2.27 -2.78 -0.17", "Ga7 -2.47 -0.89 -2.40", "As8 -0.36 0.31 -2.60", "C -2.98 -0.62 0.45", "H -2.71 -0.84 1.49", "H -4.04 -0.89 0.31", "H -2.90 0.46 0.30", "H -1.73 -3.41 -0.88", "H -3.33 -3.07 -0.22", "H -1.91 -3.02 0.84", "C 2.71 -1.43 0.30", "C 1.01 -2.83 -0.66", "H 2.45 -1.76 1.31", "H 3.11 -0.41 0.35", "H 3.49 -2.09 -0.10", "H 1.79 -3.50 -1.05", "H 0.69 -3.23 0.31", "H 0.17 -2.86 -1.34", "N -0.13 -0.33 2.02", "C -0.31 -1.62 2.65", "H -0.09 0.81 3.79", "H -0.57 1.70 2.33", "H -1.72 0.59 3.11", "H 0.25 -1.65 3.60", "H 0.08 -2.42 2.03", "H -1.36 -1.85 2.89", "C 0.87 2.91 -0.49", "C 1.98 1.96 1.40", "H 0.14 2.74 -1.28", "H 1.81 3.28 -0.98", "H 0.51 3.75 0.13", "H 2.07 1.06 2.01", "H 1.60 2.77 2.05", "H 2.98 2.25 1.06", "Ga 1.83 -0.83 -2.53", "Ga -0.32 1.84 -4.49", "As -4.38 0.61 -2.25", "Ga 1.70 4.86 -2.86", "As -2.35 -2.52 -4.27", "As -0.36 5.93 -2.23", "As 3.69 6.07 -2.19", "As 3.71 0.65 -2.24", "As 7.63 6.06 -2.19", "Ga -0.34 -3.96 -4.28", "As 1.68 -2.53 -4.31", "As 1.72 3.13 -4.51"]}, "run_times": ["the ground state of a slab in VASP, in PBEsol and then r²SCAN, with its answer to a field (97 atoms): 1,472 s on 16 vCPUs (AMD EPYC).", "the ground state of a slab in VASP, in PBEsol and then r²SCAN and then HSE06 (97 atoms): 1,232 s on 16 vCPUs (Intel Xeon).", "a core hole of a slab in VASP, in PBEsol and then r²SCAN, 8 runs (97 atoms): 419 to 731 s each on 16 vCPUs (AMD EPYC, Intel Xeon).", "a core hole of a slab in VASP, in PBEsol and then r²SCAN and then HSE06, 8 runs (97 atoms): 860 to 1,522 s each on 16 vCPUs (AMD EPYC, Intel Xeon)."]}